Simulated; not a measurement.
{"formula": "MgAg8Ga6", "space_group": "R-3", "property": "Bader charges", "method": {"name": "r²SCAN, with Bader's analysis of the density", "program": "our DFT code", "known_error": "In our tests on over 100 crystals, our DFT code's and VASP's mean charges of an element differed by 0.01 e in the median, and by about 0.3 e at most, in perchlorates, where our DFT code's match a calculation with all the electrons."}, "notes": ["A Bader charge is not an oxidation state: in a salt it's usually smaller, and in an alloy it also counts how the atoms share the space.", "Our own script averages the atoms' charges, and gives any maximum of the density on a bond between two like atoms of a non-metal or metalloid to those atoms.", "Electrons between the atoms, as in an electride, count as an atom's unless the density has a maximum there."], "values": {"mean_charges_e": {"Mg": 1.53, "Ag": -0.3, "Ga": 0.15}, "mean_basin_volumes_Å3": {"Mg": 8.3, "Ag": 20.2, "Ga": 17.6}}, "structure": {"cell": {"a": 8.11, "c": 14.509}, "sites": [["Mg", "3a", 0, 0, 0], ["Ag", "6c", 0, 0, 0.2056], ["Ag", "18f", 0.0122, 0.3229, 0.1299], ["Ga", "18f", 0.005, 0.2016, 0.6347]], "relaxed_in": "r²SCAN", "starting_structure": "a calculated one from the Alexandria database"}, "ground_state": {"method": "r²SCAN", "program": "our DFT code", "energy_above_hull_meV_per_atom": 94, "magnetic_order": "none"}, "run_times": {"this_property": ["Our DFT code, r²SCAN single point with Bader charges (15 atoms, 400 k-points): 25 s on 16 vCPUs (Intel Xeon)."]}}